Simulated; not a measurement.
{"formula": "Cs5Rb3Cl8", "space_group": "R-3m", "property": "relaxed structure and formation energy", "method": {"name": "r²SCAN+rVV10", "program": "dft"}, "notes": ["A learned potential took the relaxation's first steps, and DFT finished it. No distortion of lower symmetry was looked for, except any that an order of spins or orbitals brings, so the crystal may be unstable against one.", "The hull is built from a list of measured and predicted phases of these elements, in the same method. Most of those were relaxed by a learned potential and then loosely by DFT, which in a few left the potential's cell as it was.", "A label such as Cs1 counts that element's sites, in the structure's order.", "The formation energy is relative to bcc Cs, bcc Rb and Cl₂ molecules.", "Our list of phases has no other structure of this formula, so none was compared.", "The gap of a halide in r²SCAN+rVV10 is typically 25 to 35% too narrow, by our tests."], "values": {"formation_energy_eV_per_atom": -2.287, "energy_above_hull_meV_per_atom": 31, "cohesive_energy_eV_per_atom": 3.34, "band_gap_eV": 5.37, "gap_is_direct": true, "least_direct_gap_eV": 5.37, "density_g_per_cm3": 3.2, "volume_Å3_per_atom": 39.05, "magnetic_order": "none", "dimensions_of_bonding": 3, "is_polar": false, "nearest_neighbours_Å": {"Rb–Cl": 3.32, "Cs–Cl": 3.39}, "neighbours": {"Cs1": "6 Cl at 3.39 Å [CsCl₆ octahedron]", "Cs2": "6 Cl at 3.39 Å [CsCl₆ octahedron]", "Cs3": "6 Cl at 3.47 Å [CsCl₆ octahedron]", "Rb": "6 Cl at 3.32 Å [RbCl₆ octahedron]", "Cl1": "3 Rb at 3.32 Å and 3 Cs at 3.47 Å", "Cl2": "2 Rb at 3.32 Å and 4 Cs (2 at 3.39 and 2 at 3.47 Å)"}, "lowest_mixture_of_other_formulas": [{"formula": "CsCl", "space_group": "Pm-3m", "share_of_atoms": 0.625, "formation_energy_eV_per_atom": -2.341, "structure_is_from": "the Materials Project"}, {"formula": "RbCl", "space_group": "Pm-3m", "share_of_atoms": 0.375, "formation_energy_eV_per_atom": -2.282, "structure_is_from": "the Materials Project"}], "energy_above_that_mixture_meV_per_atom": 31}, "structure": {"cell": {"a": 9.579, "c": 23.584}, "sites": [["Cs", "3a", 0, 0, 0], ["Cs", "3b", 0, 0, 0.5], ["Cs", "9d", 0.5, 0, 0.5], ["Rb", "9e", 0.5, 0, 0], ["Cl", "6c", 0, 0, 0.2553], ["Cl", "18h", 0.1629, 0.8371, 0.5871]], "relaxed_in": "r²SCAN+rVV10", "before_relaxation": {"source": "a calculated one from the Alexandria database", "space_group": "R-3m", "cell": {"a": 9.801, "c": 24.038}, "sites": [["Cs", "3a", 0, 0, 0], ["Cs", "3b", 0, 0, 0.5], ["Cs", "9d", 0.5, 0, 0.5], ["Rb", "9e", 0.5, 0, 0], ["Cl", "6c", 0, 0, 0.2543], ["Cl", "18h", 0.1635, 0.8365, 0.5866]]}}, "notes_on_the_results": {"notes": ["The RbCl in the mixture lies 5 meV per atom below its usual form, which is in space group Fm-3m (COD 9009736).", "The relaxed crystal is itself among the listed phases, one from Alexandria.", "No moments survive from a start with parallel spins.", "The band gap is direct, at Γ."], "on_the_method": {"known_error": "On compounds with a large volume per atom in our tests, it missed measured formation enthalpies by 0.06 eV per atom and volumes by 1.7% on average. Its competing phases and elements may have used any of our builds. Put on one zero, their energies agreed within 0.13 meV per atom in nine of ten, but about one magnetic run in fifty ended in another state."}}, "run_times": {"relaxation_and_ground_state": ["The learned potential PET-MAD, first guess at the structure, which DFT may not use (16 atoms): 11 s on 4 vCPUs (AMD EPYC).", "r²SCAN+rVV10 single point (16 atoms, 16 k-points, spin-polarised): 10 s on 4 vCPUs (AMD EPYC).", "r²SCAN+rVV10 relaxation, 2 runs (16 atoms): 8 s (16 k-points, 6 steps) and 10 s (4×4×4 k-mesh, 2 steps) on 16 vCPUs (AMD EPYC).", "r²SCAN+rVV10 single point with band energies, 2 runs (16 atoms, 16 k-points): 8 s (bands at 26 k-points) and 9 s (bands at 15 k-points) on 16 vCPUs (AMD EPYC).", "r²SCAN+rVV10 single point with band energies, 2 runs (16 atoms, 16 k-points, bands at 4 k-points): 8 to 10 s each on 4 vCPUs (AMD EPYC).", "Together these used 12 vCPU-minutes."]}}